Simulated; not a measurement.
{"series": "A radical breaks one of a surface atom's bonds (the etchant: F; the atom's end groups: F₃; the atom's bonds to the solid: 1; the atom that the radical attacks: the reacting one; the earlier steps: 2 × F₂; the kind of bond: one to the solid)", "what_changes": "the surface and its site", "about": "These values are gathered from the members' own records, and the series may have further members that aren't given here. A pair of members is compared in the methods that have both. The methods disagree on it if two put it in opposite orders, each by more than any stated margin, and it's otherwise too close to tell if one is within that margin. Signs are counted likewise. A percentage is null where the mean size is within the margin. Agreement between methods doesn't show that they're right.", "quantities": [{"quantity": "the largest rise on the whole way from the reactants to the products, any desorption included, in eV", "methods_and_checks": [{"for": ["Ge(100)-(2×1), with one F on each dimer atom; site 1; (*Ge)GeF₃; bond to *Ge (a back bond)", "Ge(111), with one F on each top Ge atom; site 1; (*Ge)GeF₃; bond to *Ge (a back bond)", "Si(110), with one F on each top Si atom; site 1; (*Si)SiF₃; bond to *Si (a back bond)", "Si₀.₅Ge₀.₅(100)-(2×1), with one F on each dimer atom; site 2; (*Si)SiF₃; bond to *Si (a back bond)", "Si₀.₅Ge₀.₅(100)-(2×1), with one F on each dimer atom; site 3; (*Si)GeF₃; bond to *Si (a back bond)", "Si₀.₅Ge₀.₅(100)-(2×1), with one F on each dimer atom; site 4; (*Ge)SiF₃; bond to *Ge (a back bond)", "Si₀.₅Ge₀.₅(100)-(2×1), with one F on each dimer atom; site 5; (*Si)GeF₃; bond to *Si (a back bond)"], "about": "Plane-wave PAW DFT on slabs in the DFT code, with no zero-point terms. A learned potential proposed the structures, r²SCAN+rVV10 converged them, and any other method is a single point on those. For five abstractions of H from silanes and germane by H or Br atoms in the gas, whose measured activation energies are 0.03 to 0.22 eV, r²SCAN+rVV10 and HSE06-D3(BJ) gave no barrier, and CCSD(T) on r²SCAN+rVV10's paths was 67% too low, so all missed our mark. The highest step of one atom's removal didn't predict the measured activation energies of eight whole etches of Si and SiO₂, and missed our mark. Three of those, all by halogens or their atoms, had a stage for which no path to a stable product was found, and the other five were off by 0.8 eV on average (about 80%). RPBE has no dispersion term, so can put a state that dispersion binds, as it does a large adsorbed molecule, far too high. The methods' agreement is therefore also counted without it."}, {"for": ["Ge(110), with one F on each top Ge atom; site 1; (*Ge)GeF₃; bond to *Ge (a back bond)", "Si(100)-(2×1), with one F on each dimer atom; site 1; (*Si)SiF₃; bond to *Si (a back bond)", "Si(111), with one F on each top Si atom; site 1; (*Si)SiF₃; bond to *Si (a back bond)", "Si₀.₅Ge₀.₅(100)-(2×1), with one F on each dimer atom; site 1; (*Ge)GeF₃; bond to *Ge (a back bond)", "Si₀.₅Ge₀.₅(100)-(2×1), with one F on each dimer atom; site 6; (*Si)SiF₃; bond to *Si (a back bond)"], "about": "Plane-wave PAW DFT on slabs in the DFT code, with no zero-point terms. A learned potential proposed the structures, r²SCAN+rVV10 converged them, and any other method is a single point on those. For five abstractions of H from silanes and germane by H or Br atoms in the gas, whose measured activation energies are 0.03 to 0.22 eV, r²SCAN+rVV10 and HSE06-D3(BJ) gave no barrier, and CCSD(T) on r²SCAN+rVV10's paths was 67% too low, so all missed our mark. The highest step of one atom's removal didn't predict the measured activation energies of eight whole etches of Si and SiO₂, and missed our mark. Three of those, all by halogens or their atoms, had a stage for which no path to a stable product was found, and the other five were off by 0.8 eV on average (about 80%). RPBE has no dispersion term, so can put a state that dispersion binds, as it does a large adsorbed molecule, far too high. The methods' agreement is therefore also counted without it. A value “on a cluster” is a hybrid's on the slab, corrected to the named method on a cluster that is cut from it, and so isn't independent of that hybrid's."}], "members": [{"member": "Ge(100)-(2×1), with one F on each dimer atom; site 1; (*Ge)GeF₃; bond to *Ge (a back bond)", "note": "No path was found. A search for the etchant's first reaction there has a record of its own. Earlier steps left its group in a pit, and the value includes the relief of any strain there."}, {"member": "Ge(110), with one F on each top Ge atom; site 1; (*Ge)GeF₃; bond to *Ge (a back bond)", "note": "No saddle was found. Its own record lists a doubt. Earlier steps left its group in a pit, and the value includes the relief of any strain there. Its path was found by leading the etchant in along one line, and a free one may react elsewhere first.", "r²SCAN+rVV10": 0.61, "HSE06-D3(BJ)": 0.44, "rev-vdW-DF2": 0.36, "RPBE": 0.0, "ωB97M-V on a cluster": 0.42}, {"member": "Ge(111), with one F on each top Ge atom; site 1; (*Ge)GeF₃; bond to *Ge (a back bond)", "note": "No saddle was found. Its own record lists a doubt. In the surface before the step F76 lies 2.4 Å under Ge46, where it may not get directly from the gas. Earlier steps left its group in a pit, and the value includes the relief of any strain there.", "r²SCAN+rVV10": 0.5, "HSE06-D3(BJ)": 0.37, "rev-vdW-DF2": 0.33, "RPBE": 0.0}, {"member": "Si(100)-(2×1), with one F on each dimer atom; site 1; (*Si)SiF₃; bond to *Si (a back bond)", "note": "No saddle was found. Its own record lists a doubt. Earlier steps left its group in a pit, and the value includes the relief of any strain there.", "r²SCAN+rVV10": 0.48, "CCSD(T) on a cluster": 0.37, "HSE06-D3(BJ)": 0.4, "rev-vdW-DF2": 0.34, "RPBE": 0.0, "ωB97M-V on a cluster": 0.38}, {"member": "Si(110), with one F on each top Si atom; site 1; (*Si)SiF₃; bond to *Si (a back bond)", "note": "No saddle was found. Its own record lists a doubt. Earlier steps left its group in a pit, and the value includes the relief of any strain there.", "r²SCAN+rVV10": 0.37, "HSE06-D3(BJ)": 0.26, "rev-vdW-DF2": 0.2, "RPBE": 0.0}, {"member": "Si(111), with one F on each top Si atom; site 1; (*Si)SiF₃; bond to *Si (a back bond)", "note": "No saddle was found. Its own record lists a doubt. In the surface before the step F74 lies 2.4 Å under Si46, where it may not get directly from the gas. Earlier steps left its group in a pit, and the value includes the relief of any strain there.", "r²SCAN+rVV10": 0.42, "HSE06-D3(BJ)": 0.34, "rev-vdW-DF2": 0.29, "RPBE": 0.0}, {"member": "Si₀.₅Ge₀.₅(100)-(2×1), with one F on each dimer atom; site 1; (*Ge)GeF₃; bond to *Ge (a back bond)", "note": "No saddle was found. Its own record lists a doubt. Earlier steps left its group in a pit, and the value includes the relief of any strain there. Its path was found by leading the etchant in along one line, and a free one may react elsewhere first.", "r²SCAN+rVV10": 0.65, "HSE06-D3(BJ)": 0.51, "rev-vdW-DF2": 0.44, "RPBE": 0.0, "ωB97M-V on a cluster": 0.55}, {"member": "Si₀.₅Ge₀.₅(100)-(2×1), with one F on each dimer atom; site 2; (*Si)SiF₃; bond to *Si (a back bond)", "note": "No saddle was found. Its own record lists a doubt. Earlier steps left its group in a pit, and the value includes the relief of any strain there.", "r²SCAN+rVV10": 0.58, "HSE06-D3(BJ)": 0.49, "rev-vdW-DF2": 0.42, "RPBE": 0.0}, {"member": "Si₀.₅Ge₀.₅(100)-(2×1), with one F on each dimer atom; site 3; (*Si)GeF₃; bond to *Si (a back bond)", "note": "No path was found. A search for the etchant's first reaction there has a record of its own. Earlier steps left its group in a pit, and the value includes the relief of any strain there."}, {"member": "Si₀.₅Ge₀.₅(100)-(2×1), with one F on each dimer atom; site 4; (*Ge)SiF₃; bond to *Ge (a back bond)", "note": "No saddle was found. Its own record lists a doubt. Earlier steps left its group in a pit, and the value includes the relief of any strain there.", "r²SCAN+rVV10": 0.59, "HSE06-D3(BJ)": 0.48, "rev-vdW-DF2": 0.41, "RPBE": 0.0}, {"member": "Si₀.₅Ge₀.₅(100)-(2×1), with one F on each dimer atom; site 5; (*Si)GeF₃; bond to *Si (a back bond)", "note": "No path was found. A search for the etchant's first reaction there has a record of its own. Earlier steps left its group in a pit, and the value includes the relief of any strain there."}, {"member": "Si₀.₅Ge₀.₅(100)-(2×1), with one F on each dimer atom; site 6; (*Si)SiF₃; bond to *Si (a back bond)", "note": "No saddle was found. Its own record lists a doubt. Earlier steps left its group in a pit, and the value includes the relief of any strain there.", "r²SCAN+rVV10": 0.55, "HSE06-D3(BJ)": 0.46, "rev-vdW-DF2": 0.38, "RPBE": 0.0}], "agreement": {"margin": 0.03, "all methods but RPBE and ωB97M-V on a cluster and CCSD(T) on a cluster": {"on_each_member's_sign": {"agree": 9, "disagree": 0}, "on_each_pair's_order": {"agree": 24, "disagree": 0, "too_close_to_tell": 12}}, "all methods": {"on_each_member's_sign": {"agree": 0, "disagree": 0, "too_close_to_tell": 9}, "on_each_pair's_order": {"agree": 0, "disagree": 0, "too_close_to_tell": 36}}, "HSE06-D3(BJ) against r²SCAN+rVV10": {"on_each_member's_sign": {"agree": 9, "disagree": 0}, "on_each_pair's_order": {"agree": 26, "disagree": 0, "too_close_to_tell": 10}, "mean_difference": -0.111, "mean_absolute_difference_as_percent_of_the_mean_size": 21.1, "mean_absolute_difference_in_changes_between_members_as_percent_of_their_mean_size": 32.2}, "rev-vdW-DF2 against r²SCAN+rVV10": {"on_each_member's_sign": {"agree": 9, "disagree": 0}, "on_each_pair's_order": {"agree": 25, "disagree": 0, "too_close_to_tell": 11}, "mean_difference": -0.176, "mean_absolute_difference_as_percent_of_the_mean_size": 33.3, "mean_absolute_difference_in_changes_between_members_as_percent_of_their_mean_size": 36.7}, "RPBE against r²SCAN+rVV10": {"on_each_member's_sign": {"agree": 0, "disagree": 0, "too_close_to_tell": 9}, "on_each_pair's_order": {"agree": 0, "disagree": 0, "too_close_to_tell": 36}, "mean_difference": -0.528, "mean_absolute_difference_as_percent_of_the_mean_size": 100.0, "mean_absolute_difference_in_changes_between_members_as_percent_of_their_mean_size": 100.0}, "ωB97M-V on a cluster against r²SCAN+rVV10": {"on_each_member's_sign": {"agree": 3, "disagree": 0}, "on_each_pair's_order": {"agree": 3, "disagree": 0}, "mean_difference": -0.13, "mean_absolute_difference_as_percent_of_the_mean_size": 22.4, "mean_absolute_difference_in_changes_between_members_as_percent_of_their_mean_size": 52.9}}}, {"quantity": "the reaction energy, in eV", "methods_and_checks": [{"for": ["Ge(100)-(2×1), with one F on each dimer atom; site 1; (*Ge)GeF₃; bond to *Ge (a back bond)", "Ge(111), with one F on each top Ge atom; site 1; (*Ge)GeF₃; bond to *Ge (a back bond)", "Si(110), with one F on each top Si atom; site 1; (*Si)SiF₃; bond to *Si (a back bond)", "Si₀.₅Ge₀.₅(100)-(2×1), with one F on each dimer atom; site 2; (*Si)SiF₃; bond to *Si (a back bond)", "Si₀.₅Ge₀.₅(100)-(2×1), with one F on each dimer atom; site 3; (*Si)GeF₃; bond to *Si (a back bond)", "Si₀.₅Ge₀.₅(100)-(2×1), with one F on each dimer atom; site 4; (*Ge)SiF₃; bond to *Ge (a back bond)", "Si₀.₅Ge₀.₅(100)-(2×1), with one F on each dimer atom; site 5; (*Si)GeF₃; bond to *Si (a back bond)"], "about": "Plane-wave PAW DFT on slabs in the DFT code, with no zero-point terms. A learned potential proposed the structures, r²SCAN+rVV10 converged them, and any other method is a single point on those. For five abstractions of H from silanes and germane by H or Br atoms in the gas, whose measured activation energies are 0.03 to 0.22 eV, r²SCAN+rVV10 and HSE06-D3(BJ) gave no barrier, and CCSD(T) on r²SCAN+rVV10's paths was 67% too low, so all missed our mark. The highest step of one atom's removal didn't predict the measured activation energies of eight whole etches of Si and SiO₂, and missed our mark. Three of those, all by halogens or their atoms, had a stage for which no path to a stable product was found, and the other five were off by 0.8 eV on average (about 80%). RPBE has no dispersion term, so can put a state that dispersion binds, as it does a large adsorbed molecule, far too high. The methods' agreement is therefore also counted without it."}, {"for": ["Ge(110), with one F on each top Ge atom; site 1; (*Ge)GeF₃; bond to *Ge (a back bond)", "Si(100)-(2×1), with one F on each dimer atom; site 1; (*Si)SiF₃; bond to *Si (a back bond)", "Si(111), with one F on each top Si atom; site 1; (*Si)SiF₃; bond to *Si (a back bond)", "Si₀.₅Ge₀.₅(100)-(2×1), with one F on each dimer atom; site 1; (*Ge)GeF₃; bond to *Ge (a back bond)", "Si₀.₅Ge₀.₅(100)-(2×1), with one F on each dimer atom; site 6; (*Si)SiF₃; bond to *Si (a back bond)"], "about": "Plane-wave PAW DFT on slabs in the DFT code, with no zero-point terms. A learned potential proposed the structures, r²SCAN+rVV10 converged them, and any other method is a single point on those. For five abstractions of H from silanes and germane by H or Br atoms in the gas, whose measured activation energies are 0.03 to 0.22 eV, r²SCAN+rVV10 and HSE06-D3(BJ) gave no barrier, and CCSD(T) on r²SCAN+rVV10's paths was 67% too low, so all missed our mark. The highest step of one atom's removal didn't predict the measured activation energies of eight whole etches of Si and SiO₂, and missed our mark. Three of those, all by halogens or their atoms, had a stage for which no path to a stable product was found, and the other five were off by 0.8 eV on average (about 80%). RPBE has no dispersion term, so can put a state that dispersion binds, as it does a large adsorbed molecule, far too high. The methods' agreement is therefore also counted without it. A value “on a cluster” is a hybrid's on the slab, corrected to the named method on a cluster that is cut from it, and so isn't independent of that hybrid's."}], "members": [{"member": "Ge(100)-(2×1), with one F on each dimer atom; site 1; (*Ge)GeF₃; bond to *Ge (a back bond)", "note": "Its own record lists a doubt. A search for the etchant's first reaction there has a record of its own. Earlier steps left its group in a pit, and the value includes the relief of any strain there.", "r²SCAN+rVV10": -2.72, "HSE06-D3(BJ)": -2.76, "rev-vdW-DF2": -3.14, "RPBE": -3.91}, {"member": "Ge(110), with one F on each top Ge atom; site 1; (*Ge)GeF₃; bond to *Ge (a back bond)", "note": "Its own record lists a doubt. Earlier steps left its group in a pit, and the value includes the relief of any strain there.", "r²SCAN+rVV10": -3.17, "HSE06-D3(BJ)": -3.34, "rev-vdW-DF2": -3.7, "RPBE": -4.79, "ωB97M-V on a cluster": -3.36}, {"member": "Ge(111), with one F on each top Ge atom; site 1; (*Ge)GeF₃; bond to *Ge (a back bond)", "note": "Its own record lists a doubt. In the surface before the step F76 lies 2.4 Å under Ge46, where it may not get directly from the gas. Earlier steps left its group in a pit, and the value includes the relief of any strain there.", "r²SCAN+rVV10": -3.09, "HSE06-D3(BJ)": -3.12, "rev-vdW-DF2": -3.42, "RPBE": -4.09}, {"member": "Si(100)-(2×1), with one F on each dimer atom; site 1; (*Si)SiF₃; bond to *Si (a back bond)", "note": "Its own record lists a doubt. Earlier steps left its group in a pit, and the value includes the relief of any strain there.", "r²SCAN+rVV10": -4.32, "CCSD(T) on a cluster": -4.48, "HSE06-D3(BJ)": -4.24, "rev-vdW-DF2": -4.55, "RPBE": -5.11, "ωB97M-V on a cluster": -4.34}, {"member": "Si(110), with one F on each top Si atom; site 1; (*Si)SiF₃; bond to *Si (a back bond)", "note": "Its own record lists a doubt. Earlier steps left its group in a pit, and the value includes the relief of any strain there.", "r²SCAN+rVV10": -5.24, "HSE06-D3(BJ)": -5.27, "rev-vdW-DF2": -5.57, "RPBE": -6.58}, {"member": "Si(111), with one F on each top Si atom; site 1; (*Si)SiF₃; bond to *Si (a back bond)", "note": "Its own record lists a doubt. In the surface before the step F74 lies 2.4 Å under Si46, where it may not get directly from the gas. Earlier steps left its group in a pit, and the value includes the relief of any strain there.", "r²SCAN+rVV10": -4.75, "CCSD(T) on a cluster": -4.95, "HSE06-D3(BJ)": -4.7, "rev-vdW-DF2": -4.94, "RPBE": -5.47, "ωB97M-V on a cluster": -4.81}, {"member": "Si₀.₅Ge₀.₅(100)-(2×1), with one F on each dimer atom; site 1; (*Ge)GeF₃; bond to *Ge (a back bond)", "note": "Its own record lists a doubt. Earlier steps left its group in a pit, and the value includes the relief of any strain there.", "r²SCAN+rVV10": -2.67, "HSE06-D3(BJ)": -2.67, "rev-vdW-DF2": -3.0, "RPBE": -3.73, "ωB97M-V on a cluster": -2.7}, {"member": "Si₀.₅Ge₀.₅(100)-(2×1), with one F on each dimer atom; site 2; (*Si)SiF₃; bond to *Si (a back bond)", "note": "Its own record lists a doubt. Earlier steps left its group in a pit, and the value includes the relief of any strain there.", "r²SCAN+rVV10": -4.12, "HSE06-D3(BJ)": -4.06, "rev-vdW-DF2": -4.39, "RPBE": -4.93}, {"member": "Si₀.₅Ge₀.₅(100)-(2×1), with one F on each dimer atom; site 3; (*Si)GeF₃; bond to *Si (a back bond)", "note": "Its own record lists a doubt. A search for the etchant's first reaction there has a record of its own. Earlier steps left its group in a pit, and the value includes the relief of any strain there.", "r²SCAN+rVV10": -2.74, "HSE06-D3(BJ)": -2.75, "rev-vdW-DF2": -3.05, "RPBE": -3.77}, {"member": "Si₀.₅Ge₀.₅(100)-(2×1), with one F on each dimer atom; site 4; (*Ge)SiF₃; bond to *Ge (a back bond)", "note": "Its own record lists a doubt. Earlier steps left its group in a pit, and the value includes the relief of any strain there.", "r²SCAN+rVV10": -4.28, "HSE06-D3(BJ)": -4.2, "rev-vdW-DF2": -4.6, "RPBE": -5.1}, {"member": "Si₀.₅Ge₀.₅(100)-(2×1), with one F on each dimer atom; site 5; (*Si)GeF₃; bond to *Si (a back bond)", "note": "Its own record lists a doubt. A search for the etchant's first reaction there has a record of its own. Earlier steps left its group in a pit, and the value includes the relief of any strain there.", "r²SCAN+rVV10": -2.61, "HSE06-D3(BJ)": -2.64, "rev-vdW-DF2": -2.95, "RPBE": -3.7}, {"member": "Si₀.₅Ge₀.₅(100)-(2×1), with one F on each dimer atom; site 6; (*Si)SiF₃; bond to *Si (a back bond)", "note": "Its own record lists a doubt. Earlier steps left its group in a pit, and the value includes the relief of any strain there.", "r²SCAN+rVV10": -4.2, "HSE06-D3(BJ)": -4.12, "rev-vdW-DF2": -4.45, "RPBE": -4.94}], "agreement": {"margin": 0.03, "all methods but RPBE and ωB97M-V on a cluster and CCSD(T) on a cluster": {"on_each_member's_sign": {"agree": 12, "disagree": 0}, "on_each_pair's_order": {"agree": 63, "disagree": 1, "too_close_to_tell": 2}}, "all methods": {"on_each_member's_sign": {"agree": 12, "disagree": 0}, "on_each_pair's_order": {"agree": 62, "disagree": 1, "too_close_to_tell": 3}}, "HSE06-D3(BJ) against r²SCAN+rVV10": {"on_each_member's_sign": {"agree": 12, "disagree": 0}, "on_each_pair's_order": {"agree": 64, "disagree": 0, "too_close_to_tell": 2}, "mean_difference": 0.00333, "mean_absolute_difference_as_percent_of_the_mean_size": 1.5, "mean_absolute_difference_in_changes_between_members_as_percent_of_their_mean_size": 7.5}, "rev-vdW-DF2 against r²SCAN+rVV10": {"on_each_member's_sign": {"agree": 12, "disagree": 0}, "on_each_pair's_order": {"agree": 64, "disagree": 1, "too_close_to_tell": 1}, "mean_difference": -0.321, "mean_absolute_difference_as_percent_of_the_mean_size": 8.8, "mean_absolute_difference_in_changes_between_members_as_percent_of_their_mean_size": 9.1}, "RPBE against r²SCAN+rVV10": {"on_each_member's_sign": {"agree": 12, "disagree": 0}, "on_each_pair's_order": {"agree": 62, "disagree": 0, "too_close_to_tell": 4}, "mean_difference": -1.02, "mean_absolute_difference_as_percent_of_the_mean_size": 27.8, "mean_absolute_difference_in_changes_between_members_as_percent_of_their_mean_size": 28.6}, "ωB97M-V on a cluster against r²SCAN+rVV10": {"on_each_member's_sign": {"agree": 4, "disagree": 0}, "on_each_pair's_order": {"agree": 6, "disagree": 0}, "mean_difference": -0.075, "mean_absolute_difference_as_percent_of_the_mean_size": 2.0, "mean_absolute_difference_in_changes_between_members_as_percent_of_their_mean_size": 7.3}, "CCSD(T) on a cluster against r²SCAN+rVV10": {"on_each_member's_sign": {"agree": 2, "disagree": 0}, "on_each_pair's_order": {"agree": 1, "disagree": 0}, "mean_difference": -0.18, "mean_absolute_difference_as_percent_of_the_mean_size": 4.0, "mean_absolute_difference_in_changes_between_members_as_percent_of_their_mean_size": 9.3}}}]}